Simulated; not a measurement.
{"formula": "Mg2InPN4", "space_group": "Pmn2_1", "property": "point defect", "of": {"defect": "Al on Mg's site"}, "method": {"name": "r²SCAN supercell at one k-point, searched from several starting structures in PBEsol, corrected for its size, and set against HSE06's band edges", "program": "VASP 6.6.1, with our DFT code for the band edges and the permittivity, and pydefect 0.10.1 for the correction"}, "notes": ["Charges from +1 to −1 were calculated, in a supercell of 64 atoms whose images lie 10.0 Å apart. There, at one mean-value k-point, away from Γ, VASP relaxed eleven defect structures with PBEsol, and then, with r²SCAN, the best at each charge that the defect held. A relaxation stops, often at its first step in the second functional, once it is predicted to gain under 4 meV more in the first or 8 meV in the second, and that gain is counted. One that runs out of steps may have up to 50 meV left. The size correction (after Kumagai and Oba) uses a static permittivity of 7.8 to 9.9 by axis.", "The remaining notes are on the crystal's structure and ground state.", "The gap in r²SCAN is typically 20 to 30% too narrow, by our tests."], "caution": "Some of these results are doubtful; see the notes after them.", "structure": {"cell": {"a": 6.433, "b": 5.662, "c": 5.23}, "sites": [["Mg", "4b", 0.2472, 0.169, 0], ["In", "2a", 0, 0.3522, 0.4981], ["P", "2a", 0, 0.676, 0.9925], ["N", "2a", 0, 0.3938, 0.0828], ["N", "2a", 0, 0.6898, 0.6775], ["N", "4b", 0.2078, 0.8188, 0.1046]], "relaxed_in": "r²SCAN", "starting_structure": "a calculated one from the Alexandria database"}, "values": {"host_band_gap_eV": 3.22, "stable_charges": [1, 0], "transition_levels": [{"charges": "+1/0", "above_valence_band_eV": 3.17, "below_conduction_band_eV": 0.05, "kind": "shallow donor"}], "formation_energy_with_fermi_level_at_valence_band_top_eV": {"+1": -2.02, "0": 1.15, "-1": 5.07}, "formation_energy_with_fermi_level_in_mid_gap_eV": -0.41, "growth_for_these_energies": {"chemical_potentials_from_elements_at_0_K_eV": {"Al": -3.06, "Mg": -2.38}, "in_equilibrium_with": ["the phases into which the crystal would decompose, in its place", "elemental In", "solid InN from the Materials Project", "solid Mg₂PN₃ from the Materials Project", "solid AlN from the Materials Project", "solid MgP₂N₄ from our own calculations"]}}, "ground_state": {"method": "r²SCAN", "program": "our DFT code", "energy_above_hull_meV_per_atom": 8, "magnetic_order": "none"}, "notes_on_the_results": {"notes": ["Aligned by the mean electrostatic potential, HSE06's valence-band top lies 0.65 eV below r²SCAN's, and its conduction-band bottom 0.19 eV above r²SCAN's, whose gap is 2.38 eV with the supercell's settings. Unless it is said below, a deep level stays put while those edges move, so its depth changes by that edge's shift.", "The level (+1/0) is shallow: no deeper state of its electron was found by a search that began in PBEsol, and a hydrogen-like model with a calculated band mass of 0.3 free-electron masses binds it by roughly 0.049 eV. No negative state was found to be stable in the gap (though the crossing (+1/−1) lies only 0.33 eV inside the conduction band).", "At a charge of +1, it has 4 N at 1.89 to 1.94 Å, where Mg had 4 N at 2.04 to 2.09 Å.", "At a charge of −1 it or the atoms near it can rearrange, but the best such structure that was found misses being stable by 0.71 eV where it comes nearest: it has 4 N at 1.86 to 1.98 Å, where Mg had 4 N at 2.04 to 2.09 Å, and one N atom has moved 0.9 Å off its site.", "By these energies the crystal can't form from N₂ at 1000 K and 1 bar (−1.03 eV for N), so, of the growths that its competing phases allow, the one that needs the least of that gas is taken, whether or not it is the best. These energies put the crystal 8 meV per atom above its competing phases of other formulas, which is within the functional's error, so it is taken as level with them, which narrows the chemical potentials' range or fixes them.", "At a charge of −1 the extra electrons spread widely from each of the search's usual starting structures that settled in PBEsol, whose conduction band lies too low. So four distorted starting structures were relaxed again at a k-point where that band lies 0.67 eV higher. The lowest structure that kept those electrons localised was relaxed in r²SCAN at the usual k-point, and kept them there too.", "With the Fermi level less than 2.02 eV above the valence-band top its energy is below zero, so it would form until it had pushed the Fermi level back.", "Only the nearest neighbours are listed, so longer bonds may be left out. HSE06 often makes so wide a gap too narrow, by a few tenths of an eV or, in the widest, by over 2 eV, so levels may lie further from one edge or both than is given, and one just inside the true gap may be missed. The edges' error also passes into the formation energies of charged states, and of those with a shallow or localised carrier."], "on_the_method": {"known_error": "Twenty donors' levels were 0.15 eV from measured ones on average, but the seven deeper than 0.1 eV were 0.4 off and the worst 1.4; formation energies were 0.5 eV off for Schottky and Frenkel pairs, nearly all in halides, and a like calculation of neutral oxygen vacancies was 0.8 eV off."}}, "run_times": {"this_property": ["Our DFT code, r²SCAN single point (16 atoms, 48 k-points): 7 s on 4 vCPUs (Intel Xeon 6975P-C).", "Our DFT code, HSE06 single point with band energies (16 atoms, 54 k-points, bands at 2 k-points): 54 s on 16 vCPUs (AMD EPYC).", "Our DFT code, r²SCAN single point with band energies (16 atoms, 108 k-points, bands at 4 k-points): 18 s on 4 vCPUs (AMD EPYC).", "Our DFT code, r²SCAN DFPT Γ-point phonons, permittivity and Born charges with their ground state (16 atoms, 96 k-points, further k-points of its own for the field's response): 52 s on 16 vCPUs (AMD EPYC).", "pydefect, finite-size charge corrections, 11 runs: 2 to 3 s each on 4 vCPUs (AMD EPYC), summing to 27 s.", "Its runs, timed or not, include those on the perfect crystal, and any on an element, but not those behind its hull of competing phases."]}}